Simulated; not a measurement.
{"formula": "Y2Au4InGa3", "space_group": "P-4m2", "property": "orbital make-up of the electronic states", "method": {"name": "r²SCAN, with Löwdin's projections of the states", "program": "our DFT code", "known_error": "In our tests on 61 crystals, our DFT code and VASP agreed within 0.05 eV on a centre and 1 point on a share nine times in ten, but another choice of orbitals often changes a share by 10 to 60% of itself, and typically moves a centre by 0.1 eV, or by 0.3 for an early metal's d and 0.7 for a metal's p."}, "notes": ["Our DFT code projects the states on free atoms' orbitals, made orthogonal by Löwdin's method, and our own script averages over energy, so counts and shares are approximate.", "A shell's centre is the mean energy of the middle 80% of its filled states, over all its element's atoms, and its marks are the means around their 10% and 90% points. Its count includes its share of the bonds, so a formally empty shell has one too.", "Energies are from the Fermi level, and states are counted down to −12 eV, or −17 for Y 4d, In 5s, In 5p, Ga 4s and Ga 4p. A shell may have gaps between its marks, so its centre is a mean and needn't be a level. Weight in a distant band can pull a mark far out, and the centre too.", "Densities of states are of both spins, and are converged to about 5%, except beside narrow peaks and in dips. Those at the Fermi level are averaged over about 0.1 eV, so beside a steep edge they take in its tail.", "The rest of the states lies in shells that aren't named, such as most elements' outer s, or in no orbital, as between the atoms. Most metals' empty p shells aren't projected on, so their neighbours' counts and shares take in part of that weight.", "The d shell of Y is wide enough to take in part of the neighbours' states, so its weight in the filled states and at the Fermi level can be too high.", "These states are calculated without spin–orbit coupling, which would split Au 5d and In 5p."], "values": {"filled_shells": {"Y 4d": {"electrons_per_atom": 2.0, "centre_eV": -2.36, "lower_mark_eV": -6.9, "upper_mark_eV": -0.2}, "Au 5d": {"electrons_per_atom": 9.5, "centre_eV": -5.25, "lower_mark_eV": -6.4, "upper_mark_eV": -3.8}, "In 5s": {"electrons_per_atom": 1.1, "centre_eV": -6.16, "lower_mark_eV": -9.5, "upper_mark_eV": -1.8}, "In 5p": {"electrons_per_atom": 2.3, "centre_eV": -3.56, "lower_mark_eV": -8.1, "upper_mark_eV": -0.5}, "Ga 4s": {"electrons_per_atom": 1.3, "centre_eV": -6.86, "lower_mark_eV": -9.4, "upper_mark_eV": -1.8}, "Ga 4p": {"electrons_per_atom": 2.5, "centre_eV": -3.31, "lower_mark_eV": -7.0, "upper_mark_eV": -0.5}}, "states_at_the_fermi_level_per_eV_per_atom": 0.43, "mean_states_per_eV_per_atom_in_ranges_from_the_fermi_level": {"−1.5 to 0 eV": 0.47, "−0.3 to 0 eV": 0.45, "0 to 0.3 eV": 0.41, "0 to 1.5 eV": 0.33}, "shares_at_the_fermi_level_percent": {"Y 4d": 39, "Ga 4p": 30, "Au 5d": 10, "In 5p": 7, "Ga 4s": 3, "In 5s": 1, "the rest": 9}, "states_at_the_fermi_level_per_eV_per_atom_of_its_element": {"Y 4d": 0.84, "Au 5d": 0.11, "In 5s": 0.035, "In 5p": 0.32, "Ga 4s": 0.042, "Ga 4p": 0.44}}, "structure": {"cell": {"a": 4.279, "c": 11.112}, "sites": [["Y", "2g", 0, 0.5, 0.2361], ["Au", "1a", 0, 0, 0], ["Au", "1b", 0.5, 0.5, 0], ["Au", "2g", 0, 0.5, 0.6497], ["In", "1c", 0.5, 0.5, 0.5], ["Ga", "1d", 0, 0, 0.5], ["Ga", "2g", 0, 0.5, 0.8701]], "relaxed_in": "r²SCAN", "starting_structure": "a calculated one from the Alexandria database"}, "ground_state": {"method": "r²SCAN", "program": "our DFT code", "energy_above_hull_meV_per_atom": 29, "magnetic_order": "none"}, "notes_on_the_results": {"notes": ["Within 1.5 eV of the Fermi level the density of states, per eV and atom and averaged over about 0.1 eV, is highest (0.50) at −0.55 eV. It stays above half of that from −2.43 to +1.18 eV, which reaches beyond those 1.5 eV. Within 1.5 eV of the Fermi level it is lowest (0.24) at +1.25 eV."]}, "run_times": {"this_property": ["Our DFT code, r²SCAN single point with density of states (10 atoms, 256 k-points, 1,350-point k-mesh for the density of states): 31 s on 16 vCPUs (AMD EPYC)."]}}